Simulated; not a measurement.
{"material": "amorphous B₂Ca₂O₅ on 4H-SiC", "family": "amorphous insulators on GaN and silicon carbide", "design": {"channel": "4H-SiC", "host": "B", "guest": "Ca", "share": 0.5, "nitrogen": 0}, "what": "one periodic stack of amorphous B₂Ca₂O₅ and 4H-SiC(0001), with two interfaces", "formula": "Ca26B26C120H24O77Si120", "method": "Quenched from the melt with the learned potential PET-MAD, and partly relaxed in r²SCAN with the channel's inner planes held. The barriers use this stack's line-up, HSE06 edges for the channel, and dielectric-dependent PBE0 edges for the vibrating glass. The channel is two mirrored halves, whose backs are capped with hydrogen and face each other across a gap.", "check_against_measurements": {"summary": "Barriers for holes were compared with 18 photoemission values from three groups, mostly of simple oxides on GaN. A change of insulator within one group's values was 0.63 eV off, against 1.03 eV for predicting no change, but among the metal oxides alone it was hardly better than predicting no change. Barriers for electrons failed the same check (1.6 eV off, no better than no change), and oxynitrides, the interface's own dipole and the other properties are unchecked.", "properties": {"barrier for holes": {"bar": "missed, with an error in a change of 0.63 eV, where 0.5 was allowed and predicting no change gives 1.03", "least_change_taken_as_resolved": "0.65 eV"}}, "failed": {"barrier for electrons": "an error in a change of 1.63 eV, against a bar of 0.50 and 1.60 for predicting no change"}}, "known_limit": "Against 12 measured cases on GaN and SiC, ten of this method's conduction edges were within about 0.8 eV, as often high as low. MgO's was about 3 eV too low, and that of an oxide of Al and Ti 1.5 eV too high. So a change in the barrier for electrons between insulators was no better than predicting none.", "caveats": ["By our own rule, a cell is partly crystallised if its cations' strongest Bragg peak is over half a perfect crystal's. Glassy ones have 0.15 to 0.4 of it, and some lie between.", "The hybrid's gaps of these glasses can miss those of real films by about 2 eV either way. Silica's is 9.9 eV against a measured 8.9 (Afanas'ev and Stesmans, 2000), and MgO's barriers on GaN are 2.3 eV for holes and 0.1 for electrons, against a measured 1.2 and 2.8 (Supardan and colleagues, 2019)."], "quench_ps": 13.8, "partly_crystallised": false, "strongest_bragg_peak_of_the_cations": 0.204, "barriers_ev": {"electrons": 1.539, "holes": 2.571}, "r2scan_gap_at_one_k_point_ev": 0.322, "largest_force_left_ev_angstrom": 0.143, "structure_from_learned_potential": {"lattice_angstrom": [[9.228, 5.328, 0.0], [-9.228, 5.328, 0.0], [0.0, 0.0, 48.819]], "sites_fractional": [["Si", 0.0017, 0.5023, 0.5647], ["Si", 0.1716, 0.8399, 0.5629], ["Si", 0.9977, 0.0026, 0.5636], ["Si", 0.1685, 0.3348, 0.5645], ["Si", 0.3403, 0.6718, 0.562], ["Si", 0.3308, 0.1634, 0.5587], ["Si", 0.5019, 0.4997, 0.5607], ["Si", 0.665, 0.8357, 0.5599], ["Si", 0.4945, 0.0032, 0.5601], ["Si", 0.6646, 0.3375, 0.5613], ["Si", 0.8258, 0.6598, 0.5621], ["Si", 0.8288, 0.1699, 0.5634], ["C", 0.1704, 0.6703, 0.5508], ["C", 0.3298, 0.9983, 0.5463], ["C", 0.1642, 0.1676, 0.5491], ["C", 0.3345, 0.502, 0.5499], ["C", 0.4997, 0.8374, 0.5479], ["C", 0.4982, 0.3333, 0.5474], ["C", 0.6661, 0.6682, 0.548], ["C", 0.8323, 0.003, 0.5494], ["C", 0.6638, 0.1696, 0.549], ["C", 0.8345, 0.5002, 0.5489], ["C", 0.9976, 0.8316, 0.5513], ["C", 0.0008, 0.3349, 0.5505], ["Si", 0.1673, 0.6673, 0.5108], ["Si", 0.3324, 0.9991, 0.5088], ["Si", 0.1654, 0.167, 0.5102], ["Si", 0.3329, 0.5, 0.5104], ["Si", 0.4995, 0.8339, 0.5094], ["Si", 0.4999, 0.3333, 0.5093], ["Si", 0.6668, 0.6669, 0.5095], ["Si", 0.8337, 0.0011, 0.5103], ["Si", 0.6665, 0.1676, 0.5101], ["Si", 0.834, 0.4999, 0.5102], ["Si", 0.9995, 0.8329, 0.5109], ["Si", 0.0002, 0.3336, 0.5111], ["C", 0.1667, 0.5, 0.497], ["C", 0.3333, 0.8333, 0.497], ["C", 0.1667, 1.0, 0.497], ["C", 0.3333, 0.3333, 0.497], ["C", 0.5, 0.6667, 0.497], ["C", 0.5, 0.1667, 0.497], ["C", 0.6667, 0.5, 0.497], ["C", 0.8333, 0.8333, 0.497], ["C", 0.6667, 1.0, 0.497], ["C", 0.8333, 0.3333, 0.497], ["C", 0.0, 0.6667, 0.497], ["C", 0.0, 0.1667, 0.497], ["Si", 0.1667, 0.5, 0.4582], ["Si", 0.3333, 0.8333, 0.4582], ["Si", 0.1667, 1.0, 0.4582], ["Si", 0.3333, 0.3333, 0.4582], ["Si", 0.5, 0.6667, 0.4582], ["Si", 0.5, 0.1667, 0.4582], ["Si", 0.6667, 0.5, 0.4582], ["Si", 0.8333, 0.8333, 0.4582], ["Si", 0.6667, 1.0, 0.4582], ["Si", 0.8333, 0.3333, 0.4582], ["Si", 0.0, 0.6667, 0.4582], ["Si", 0.0, 0.1667, 0.4582], ["C", 0.1667, 0.6667, 0.4453], ["C", 0.3333, 0.0, 0.4453], ["C", 0.1667, 0.1667, 0.4453], ["C", 0.3333, 0.5, 0.4453], ["C", 0.5, 0.8333, 0.4453], ["C", 0.5, 0.3333, 0.4453], ["C", 0.6667, 0.6667, 0.4453], ["C", 0.8333, 0.0, 0.4453], ["C", 0.6667, 0.1667, 0.4453], ["C", 0.8333, 0.5, 0.4453], ["C", 0.0, 0.8333, 0.4453], ["C", 0.0, 0.3333, 0.4453], ["Si", 0.1667, 0.6667, 0.4066], ["Si", 0.3333, 0.0, 0.4066], ["Si", 0.1667, 0.1667, 0.4066], ["Si", 0.3333, 0.5, 0.4066], ["Si", 0.5, 0.8333, 0.4066], ["Si", 0.5, 0.3333, 0.4066], ["Si", 0.6667, 0.6667, 0.4066], ["Si", 0.8333, 0.0, 0.4066], ["Si", 0.6667, 0.1667, 0.4066], ["Si", 0.8333, 0.5, 0.4066], ["Si", 0.0, 0.8333, 0.4066], ["Si", 0.0, 0.3333, 0.4066], ["C", 1.0, 0.5, 0.3938], ["C", 0.1667, 0.8333, 0.3938], ["C", 0.0, 0.0, 0.3938], ["C", 0.1667, 0.3333, 0.3938], ["C", 0.3333, 0.6667, 0.3938], ["C", 0.3333, 0.1667, 0.3938], ["C", 0.5, 0.5, 0.3938], ["C", 0.6667, 0.8333, 0.3938], ["C", 0.5, 1.0, 0.3938], ["C", 0.6667, 0.3333, 0.3938], ["C", 0.8333, 0.6667, 0.3938], ["C", 0.8333, 0.1667, 0.3938], ["Si", 1.0, 0.5, 0.355], ["Si", 0.1667, 0.8333, 0.355], ["Si", 0.0, 0.0, 0.355], ["Si", 0.1667, 0.3333, 0.355], ["Si", 0.3333, 0.6667, 0.355], ["Si", 0.3333, 0.1667, 0.355], ["Si", 0.5, 0.5, 0.355], ["Si", 0.6667, 0.8333, 0.355], ["Si", 0.5, 1.0, 0.355], ["Si", 0.6667, 0.3333, 0.355], ["Si", 0.8333, 0.6667, 0.355], ["Si", 0.8333, 0.1667, 0.355], ["C", 0.1667, 0.6667, 0.3421], ["C", 0.3333, 0.0, 0.3421], ["C", 0.1667, 0.1667, 0.3421], ["C", 0.3333, 0.5, 0.3421], ["C", 0.5, 0.8333, 0.3421], ["C", 0.5, 0.3333, 0.3421], ["C", 0.6667, 0.6667, 0.3421], ["C", 0.8333, 0.0, 0.3421], ["C", 0.6667, 0.1667, 0.3421], ["C", 0.8333, 0.5, 0.3421], ["C", 0.0, 0.8333, 0.3421], ["C", 0.0, 0.3333, 0.3421], ["H", 0.1667, 0.6667, 0.3202], ["H", 0.3333, 0.0, 0.3202], ["H", 0.1667, 0.1667, 0.3202], ["H", 0.3333, 0.5, 0.3202], ["H", 0.5, 0.8333, 0.3202], ["H", 0.5, 0.3333, 0.3202], ["H", 0.6667, 0.6667, 0.3202], ["H", 0.8333, 0.0, 0.3202], ["H", 0.6667, 0.1667, 0.3202], ["H", 0.8333, 0.5, 0.3202], ["H", 0.0, 0.8333, 0.3202], ["H", 0.0, 0.3333, 0.3202], ["Si", 0.0014, 0.5066, 0.0016], ["Si", 0.1666, 0.8311, 0.0003], ["Si", 0.0004, 0.0112, 0.9968], ["Si", 0.17, 0.3396, 0.0018], ["Si", 0.3331, 0.6647, 0.0005], ["Si", 0.3295, 0.1635, 0.0002], ["Si", 0.4997, 0.4984, 0.0015], ["Si", 0.6677, 0.8384, 0.9974], ["Si", 0.5007, 0.9991, 0.9983], ["Si", 0.658, 0.3364, 0.9993], ["Si", 0.8328, 0.6713, 0.0072], ["Si", 0.8332, 0.174, 0.9965], ["C", 0.1681, 0.6679, 0.014], ["C", 0.3319, 0.9974, 0.0125], ["C", 0.1661, 0.1702, 0.013], ["C", 0.3367, 0.5031, 0.0141], ["C", 0.4992, 0.8326, 0.0121], ["C", 0.496, 0.3319, 0.014], ["C", 0.6656, 0.6696, 0.0128], ["C", 0.8329, 0.0059, 0.0113], ["C", 0.666, 0.1719, 0.0112], ["C", 0.8301, 0.5011, 0.0127], ["C", 0.0009, 0.839, 0.0117], ["C", 0.9996, 0.3378, 0.0122], ["Si", 0.168, 0.6672, 0.0521], ["Si", 0.3336, 0.9993, 0.0512], ["Si", 0.1662, 0.1672, 0.0514], ["Si", 0.334, 0.5004, 0.0522], ["Si", 0.5001, 0.8338, 0.0509], ["Si", 0.4988, 0.3321, 0.052], ["Si", 0.666, 0.6677, 0.0522], ["Si", 0.8332, 0.002, 0.0503], ["Si", 0.6663, 0.1671, 0.0506], ["Si", 0.8322, 0.499, 0.0523], ["Si", 0.0008, 0.8357, 0.0518], ["Si", 0.9994, 0.3331, 0.0513], ["C", 0.1667, 0.5, 0.0644], ["C", 0.3333, 0.8333, 0.0644], ["C", 0.1667, 1.0, 0.0644], ["C", 0.3333, 0.3333, 0.0644], ["C", 0.5, 0.6667, 0.0644], ["C", 0.5, 0.1667, 0.0644], ["C", 0.6667, 0.5, 0.0644], ["C", 0.8333, 0.8333, 0.0644], ["C", 0.6667, 1.0, 0.0644], ["C", 0.8333, 0.3333, 0.0644], ["C", 0.0, 0.6667, 0.0644], ["C", 0.0, 0.1667, 0.0644], ["Si", 0.1667, 0.5, 0.1032], ["Si", 0.3333, 0.8333, 0.1032], ["Si", 0.1667, 1.0, 0.1032], ["Si", 0.3333, 0.3333, 0.1032], ["Si", 0.5, 0.6667, 0.1032], ["Si", 0.5, 0.1667, 0.1032], ["Si", 0.6667, 0.5, 0.1032], ["Si", 0.8333, 0.8333, 0.1032], ["Si", 0.6667, 1.0, 0.1032], ["Si", 0.8333, 0.3333, 0.1032], ["Si", 0.0, 0.6667, 0.1032], ["Si", 0.0, 0.1667, 0.1032], ["C", 0.1667, 0.6667, 0.1161], ["C", 0.3333, 0.0, 0.1161], ["C", 0.1667, 0.1667, 0.1161], ["C", 0.3333, 0.5, 0.1161], ["C", 0.5, 0.8333, 0.1161], ["C", 0.5, 0.3333, 0.1161], ["C", 0.6667, 0.6667, 0.1161], ["C", 0.8333, 0.0, 0.1161], ["C", 0.6667, 0.1667, 0.1161], ["C", 0.8333, 0.5, 0.1161], ["C", 0.0, 0.8333, 0.1161], ["C", 0.0, 0.3333, 0.1161], ["Si", 0.1667, 0.6667, 0.1547], ["Si", 0.3333, 0.0, 0.1547], ["Si", 0.1667, 0.1667, 0.1547], ["Si", 0.3333, 0.5, 0.1547], ["Si", 0.5, 0.8333, 0.1547], ["Si", 0.5, 0.3333, 0.1547], ["Si", 0.6667, 0.6667, 0.1547], ["Si", 0.8333, 0.0, 0.1547], ["Si", 0.6667, 0.1667, 0.1547], ["Si", 0.8333, 0.5, 0.1547], ["Si", 0.0, 0.8333, 0.1547], ["Si", 0.0, 0.3333, 0.1547], ["C", 1.0, 0.5, 0.1675], ["C", 0.1667, 0.8333, 0.1675], ["C", 0.0, 0.0, 0.1675], ["C", 0.1667, 0.3333, 0.1675], ["C", 0.3333, 0.6667, 0.1675], ["C", 0.3333, 0.1667, 0.1675], ["C", 0.5, 0.5, 0.1675], ["C", 0.6667, 0.8333, 0.1675], ["C", 0.5, 1.0, 0.1675], ["C", 0.6667, 0.3333, 0.1675], ["C", 0.8333, 0.6667, 0.1675], ["C", 0.8333, 0.1667, 0.1675], ["Si", 1.0, 0.5, 0.2063], ["Si", 0.1667, 0.8333, 0.2063], ["Si", 0.0, 0.0, 0.2063], ["Si", 0.1667, 0.3333, 0.2063], ["Si", 0.3333, 0.6667, 0.2063], ["Si", 0.3333, 0.1667, 0.2063], ["Si", 0.5, 0.5, 0.2063], ["Si", 0.6667, 0.8333, 0.2063], ["Si", 0.5, 1.0, 0.2063], ["Si", 0.6667, 0.3333, 0.2063], ["Si", 0.8333, 0.6667, 0.2063], ["Si", 0.8333, 0.1667, 0.2063], ["C", 0.1667, 0.6667, 0.2192], ["C", 0.3333, 0.0, 0.2192], ["C", 0.1667, 0.1667, 0.2192], ["C", 0.3333, 0.5, 0.2192], ["C", 0.5, 0.8333, 0.2192], ["C", 0.5, 0.3333, 0.2192], ["C", 0.6667, 0.6667, 0.2192], ["C", 0.8333, 0.0, 0.2192], ["C", 0.6667, 0.1667, 0.2192], ["C", 0.8333, 0.5, 0.2192], ["C", 0.0, 0.8333, 0.2192], ["C", 0.0, 0.3333, 0.2192], ["H", 0.1667, 0.6667, 0.2411], ["H", 0.3333, 0.0, 0.2411], ["H", 0.1667, 0.1667, 0.2411], ["H", 0.3333, 0.5, 0.2411], ["H", 0.5, 0.8333, 0.2411], ["H", 0.5, 0.3333, 0.2411], ["H", 0.6667, 0.6667, 0.2411], ["H", 0.8333, 0.0, 0.2411], ["H", 0.6667, 0.1667, 0.2411], ["H", 0.8333, 0.5, 0.2411], ["H", 0.0, 0.8333, 0.2411], ["H", 0.0, 0.3333, 0.2411], ["O", 0.0123, 0.5151, 0.5975], ["Ca", 0.3288, 0.5166, 0.7785], ["O", 0.3328, 0.1397, 0.5917], ["B", 0.7947, 0.6435, 0.7023], ["O", 0.3163, 0.132, 0.8136], ["O", 0.1096, 0.6497, 0.6688], ["O", 0.7819, 0.8492, 0.6496], ["O", 0.1178, 0.3761, 0.6581], ["Ca", 0.2912, 0.7366, 0.913], ["O", 0.3685, 0.0545, 0.6327], ["O", 0.7937, 0.8696, 0.7941], ["O", 0.005, 0.0497, 0.7491], ["B", 0.0694, 0.6684, 0.9533], ["O", 0.4808, 0.3489, 0.9288], ["Ca", 0.5734, 0.975, 0.6918], ["Ca", 0.5836, 0.6144, 0.6635], ["O", 0.6323, 0.4772, 0.6346], ["Ca", 0.7349, 0.85, 0.7392], ["O", 0.8479, 0.7776, 0.7125], ["O", 0.5616, 0.7336, 0.8147], ["O", 0.8919, 0.5714, 0.7859], ["O", 0.5349, 0.7783, 0.6363], ["O", 0.2, 0.8753, 0.5969], ["O", 0.9469, 0.4538, 0.821], ["O", 0.0451, 0.8455, 0.8392], ["Ca", 0.0483, 0.984, 0.7943], ["O", 0.4756, 0.2824, 0.7431], ["B", 0.656, 0.754, 0.7928], ["O", 0.0011, 0.5342, 0.9682], ["Ca", 0.3898, 0.3866, 0.713], ["O", 0.0204, 0.0921, 0.8347], ["B", 0.0596, 0.2033, 0.7499], ["O", 0.6399, 0.3597, 0.9656], ["O", 0.4238, 0.3829, 0.7984], ["O", 0.5231, 0.4944, 0.594], ["O", 0.8003, 0.0491, 0.7123], ["O", 0.4678, 0.0046, 0.5935], ["B", 0.9649, 0.0372, 0.8932], ["B", 0.4663, 0.1671, 0.7525], ["O", 0.5051, 0.1393, 0.8661], ["B", 0.9442, 0.7253, 0.8481], ["O", 0.1825, 0.3368, 0.5979], ["O", 0.8682, 0.2912, 0.698], ["B", 0.5152, 0.7629, 0.6081], ["Ca", 0.5336, 0.1312, 0.8139], ["Ca", 0.4892, 0.1452, 0.9374], ["O", 0.8111, 0.1699, 0.5963], ["Ca", 0.6898, 0.9953, 0.9352], ["O", 0.1474, 0.7993, 0.9671], ["B", 0.4141, 0.6954, 0.7163], ["Ca", 0.3752, 0.304, 0.6239], ["O", 0.832, 0.9969, 0.893], ["B", 0.0189, 0.7003, 0.6742], ["O", 0.7054, 0.0263, 0.6491], ["B", 0.2019, 0.3154, 0.6619], ["O", 0.9614, 0.4304, 0.8819], ["O", 0.5307, 0.9312, 0.8227], ["Ca", 0.0898, 0.5038, 0.7068], ["B", 0.553, 0.1003, 0.8892], ["O", 0.3085, 0.6322, 0.9667], ["O", 0.331, 0.5552, 0.7274], ["Ca", 0.7388, 0.3582, 0.8615], ["O", 0.1864, 0.3677, 0.9682], ["B", 0.9357, 0.3232, 0.8291], ["Ca", 0.7602, 0.974, 0.8352], ["B", 0.6862, 0.8946, 0.6439], ["O", 0.6667, 0.8325, 0.9651], ["B", 0.4766, 0.8041, 0.8092], ["O", 0.0718, 0.3395, 0.8325], ["O", 0.6026, 0.6654, 0.7704], ["Ca", 0.1985, 0.2036, 0.9388], ["B", 0.8881, 0.1964, 0.7124], ["O", 0.2617, 0.2911, 0.8371], ["B", 0.3387, 0.0157, 0.6051], ["O", 0.1924, 0.662, 0.8716], ["O", 0.0176, 0.2625, 0.7287], ["O", 0.3762, 0.688, 0.597], ["O", 0.0435, 0.8343, 0.6663], ["Ca", 0.6357, 0.4707, 0.7739], ["B", 0.5394, 0.4025, 0.9527], ["O", 0.7916, 0.6293, 0.5959], ["O", 0.5074, 0.4916, 0.9682], ["Ca", 0.9571, 0.979, 0.6855], ["O", 0.8362, 0.1952, 0.9635], ["B", 0.8426, 0.4648, 0.806], ["O", 0.65, 0.5367, 0.7027], ["O", 0.0593, 0.6553, 0.9266], ["O", 0.474, 0.0691, 0.7655], ["O", 0.0998, 0.082, 0.896], ["O", 0.1732, 0.0785, 0.7135], ["Ca", 0.6975, 0.349, 0.7027], ["B", 0.1119, 0.2366, 0.8344], ["Ca", 0.9829, 0.1783, 0.6235], ["O", 0.3503, 0.3989, 0.668], ["O", 0.5087, 0.9958, 0.9656], ["O", 0.149, 0.2806, 0.7697], ["O", 0.641, 0.8256, 0.5936], ["B", 0.0759, 0.5457, 0.8749], ["O", 0.8433, 0.6119, 0.8583], ["B", 0.3387, 0.2718, 0.8143], ["O", 0.3309, 0.157, 0.9675], ["Ca", 0.9634, 0.8185, 0.6216], ["Ca", 0.2627, 0.8121, 0.7571], ["O", 0.6997, 0.3787, 0.8117], ["Ca", 0.1694, 0.5672, 0.6298], ["Ca", 0.2854, 0.0374, 0.6751], ["O", 0.1967, 0.4854, 0.9271], ["O", 0.8898, 0.6047, 0.6892], ["O", 0.3671, 0.7939, 0.7185], ["O", 0.5115, 0.1414, 0.6894], ["B", 0.119, 0.0218, 0.7383], ["O", 0.3662, 0.7424, 0.7913], ["O", 0.1543, 0.9484, 0.7562], ["Ca", 0.631, 0.1651, 0.6246], ["O", 0.6795, 0.2043, 0.9031], ["O", 0.4718, 0.972, 0.9041], ["B", 0.6563, 0.4923, 0.6065], ["O", 0.7934, 0.4447, 0.745], ["Ca", 0.9213, 0.3845, 0.9281], ["B", 0.2333, 0.4975, 0.9531], ["Ca", 0.2304, 0.0651, 0.8563], ["O", 0.0174, 0.0318, 0.9646], ["O", 0.8073, 0.2066, 0.8354], ["O", 0.9907, 0.0037, 0.5968], ["O", 0.5458, 0.7401, 0.7037], ["O", 0.0553, 0.595, 0.7484], ["O", 0.148, 0.1681, 0.6569], ["B", 0.9188, 0.5356, 0.7576], ["O", 0.6571, 0.3584, 0.5949]]}, "structure_after_r2scan": {"lattice_angstrom": [[9.228, 5.328, 0.0], [-9.228, 5.328, 0.0], [0.0, 0.0, 48.819]], "sites_fractional": [["Si", 0.0023, 0.5014, 0.5642], ["Si", 0.1733, 0.8375, 0.5622], ["Si", 0.9977, 0.9971, 0.5634], ["Si", 0.1667, 0.3315, 0.5642], ["Si", 0.3416, 0.6686, 0.5617], ["Si", 0.3316, 0.1614, 0.5583], ["Si", 0.5018, 0.4959, 0.5606], ["Si", 0.6657, 0.833, 0.5598], ["Si", 0.4959, 0.0006, 0.5595], ["Si", 0.6652, 0.3339, 0.5609], ["Si", 0.8253, 0.6562, 0.5617], ["Si", 0.8309, 0.1677, 0.5633], ["C", 0.172, 0.6684, 0.5504], ["C", 0.3313, 0.9971, 0.5459], ["C", 0.1641, 0.1648, 0.5492], ["C", 0.3342, 0.4984, 0.5499], ["C", 0.5007, 0.8349, 0.5478], ["C", 0.4986, 0.3307, 0.5472], ["C", 0.6658, 0.6657, 0.548], ["C", 0.8333, 0.0004, 0.5494], ["C", 0.6655, 0.1669, 0.5489], ["C", 0.8346, 0.4976, 0.5485], ["C", 0.998, 0.828, 0.5509], ["C", 0.0008, 0.3334, 0.5503], ["Si", 0.1678, 0.6669, 0.5107], ["Si", 0.3326, 0.9989, 0.5086], ["Si", 0.1653, 0.1665, 0.5103], ["Si", 0.3329, 0.4992, 0.5104], ["Si", 0.4996, 0.8335, 0.5094], ["Si", 0.4999, 0.333, 0.5092], ["Si", 0.6667, 0.6664, 0.5096], ["Si", 0.8338, 0.0006, 0.5104], ["Si", 0.6669, 0.1672, 0.51], ["Si", 0.834, 0.4994, 0.5101], ["Si", 0.9995, 0.832, 0.5108], ["Si", 0.0001, 0.3333, 0.5111], ["C", 0.1667, 0.5, 0.497], ["C", 0.3333, 0.8333, 0.497], ["C", 0.1667, 1.0, 0.497], ["C", 0.3333, 0.3333, 0.497], ["C", 0.5, 0.6667, 0.497], ["C", 0.5, 0.1667, 0.497], ["C", 0.6667, 0.5, 0.497], ["C", 0.8333, 0.8333, 0.497], ["C", 0.6667, 1.0, 0.497], ["C", 0.8333, 0.3333, 0.497], ["C", 0.0, 0.6667, 0.497], ["C", 0.0, 0.1667, 0.497], ["Si", 0.1667, 0.5, 0.4582], ["Si", 0.3333, 0.8333, 0.4582], ["Si", 0.1667, 1.0, 0.4582], ["Si", 0.3333, 0.3333, 0.4582], ["Si", 0.5, 0.6667, 0.4582], ["Si", 0.5, 0.1667, 0.4582], ["Si", 0.6667, 0.5, 0.4582], ["Si", 0.8333, 0.8333, 0.4582], ["Si", 0.6667, 1.0, 0.4582], ["Si", 0.8333, 0.3333, 0.4582], ["Si", 0.0, 0.6667, 0.4582], ["Si", 0.0, 0.1667, 0.4582], ["C", 0.1667, 0.6667, 0.4453], ["C", 0.3333, 0.0, 0.4453], ["C", 0.1667, 0.1667, 0.4453], ["C", 0.3333, 0.5, 0.4453], ["C", 0.5, 0.8333, 0.4453], ["C", 0.5, 0.3333, 0.4453], ["C", 0.6667, 0.6667, 0.4453], ["C", 0.8333, 0.0, 0.4453], ["C", 0.6667, 0.1667, 0.4453], ["C", 0.8333, 0.5, 0.4453], ["C", 0.0, 0.8333, 0.4453], ["C", 0.0, 0.3333, 0.4453], ["Si", 0.1667, 0.6667, 0.4066], ["Si", 0.3333, 0.0, 0.4066], ["Si", 0.1667, 0.1667, 0.4066], ["Si", 0.3333, 0.5, 0.4066], ["Si", 0.5, 0.8333, 0.4066], ["Si", 0.5, 0.3333, 0.4066], ["Si", 0.6667, 0.6667, 0.4066], ["Si", 0.8333, 0.0, 0.4066], ["Si", 0.6667, 0.1667, 0.4066], ["Si", 0.8333, 0.5, 0.4066], ["Si", 0.0, 0.8333, 0.4066], ["Si", 0.0, 0.3333, 0.4066], ["C", 1.0, 0.5, 0.3938], ["C", 0.1667, 0.8333, 0.3938], ["C", 0.0, 0.0, 0.3938], ["C", 0.1667, 0.3333, 0.3938], ["C", 0.3333, 0.6667, 0.3938], ["C", 0.3333, 0.1667, 0.3938], ["C", 0.5, 0.5, 0.3938], ["C", 0.6667, 0.8333, 0.3938], ["C", 0.5, 1.0, 0.3938], ["C", 0.6667, 0.3333, 0.3938], ["C", 0.8333, 0.6667, 0.3938], ["C", 0.8333, 0.1667, 0.3938], ["Si", 1.0, 0.5, 0.355], ["Si", 0.1667, 0.8333, 0.355], ["Si", 0.0, 0.0, 0.355], ["Si", 0.1667, 0.3333, 0.355], ["Si", 0.3333, 0.6667, 0.355], ["Si", 0.3333, 0.1667, 0.355], ["Si", 0.5, 0.5, 0.355], ["Si", 0.6667, 0.8333, 0.355], ["Si", 0.5, 1.0, 0.355], ["Si", 0.6667, 0.3333, 0.355], ["Si", 0.8333, 0.6667, 0.355], ["Si", 0.8333, 0.1667, 0.355], ["C", 0.1667, 0.6667, 0.3421], ["C", 0.3333, 0.0, 0.3421], ["C", 0.1667, 0.1667, 0.3421], ["C", 0.3333, 0.5, 0.3421], ["C", 0.5, 0.8333, 0.3421], ["C", 0.5, 0.3333, 0.3421], ["C", 0.6667, 0.6667, 0.3421], ["C", 0.8333, 0.0, 0.3421], ["C", 0.6667, 0.1667, 0.3421], ["C", 0.8333, 0.5, 0.3421], ["C", 0.0, 0.8333, 0.3421], ["C", 0.0, 0.3333, 0.3421], ["H", 0.1667, 0.6667, 0.3202], ["H", 0.3333, 0.0, 0.3202], ["H", 0.1667, 0.1667, 0.3202], ["H", 0.3333, 0.5, 0.3202], ["H", 0.5, 0.8333, 0.3202], ["H", 0.5, 0.3333, 0.3202], ["H", 0.6667, 0.6667, 0.3202], ["H", 0.8333, 0.0, 0.3202], ["H", 0.6667, 0.1667, 0.3202], ["H", 0.8333, 0.5, 0.3202], ["H", 0.0, 0.8333, 0.3202], ["H", 0.0, 0.3333, 0.3202], ["Si", 0.0019, 0.5059, 0.0018], ["Si", 0.1665, 0.83, 0.9999], ["Si", 1.0, 0.0104, 0.9962], ["Si", 0.1707, 0.3385, 0.0016], ["Si", 0.334, 0.6639, 0.0005], ["Si", 0.3305, 0.1617, 0.9998], ["Si", 0.5003, 0.4963, 0.001], ["Si", 0.6677, 0.8345, 0.9979], ["Si", 0.5023, 0.9969, 0.9975], ["Si", 0.6584, 0.3342, 0.9992], ["Si", 0.833, 0.6699, 0.0069], ["Si", 0.8346, 0.1738, 0.9969], ["C", 0.1688, 0.6677, 0.0138], ["C", 0.3331, 0.9958, 0.0119], ["C", 0.1666, 0.1688, 0.0124], ["C", 0.3374, 0.5019, 0.0138], ["C", 0.5, 0.8314, 0.012], ["C", 0.4963, 0.3303, 0.0139], ["C", 0.6655, 0.667, 0.013], ["C", 0.8329, 0.0046, 0.0111], ["C", 0.6664, 0.1701, 0.0109], ["C", 0.8303, 0.4997, 0.0127], ["C", 0.0013, 0.8386, 0.0112], ["C", 0.0008, 0.3372, 0.0122], ["Si", 0.1682, 0.6673, 0.052], ["Si", 0.3338, 0.9987, 0.0509], ["Si", 0.1662, 0.167, 0.0511], ["Si", 0.3343, 0.5001, 0.052], ["Si", 0.5001, 0.8334, 0.0509], ["Si", 0.4987, 0.3318, 0.0518], ["Si", 0.6659, 0.667, 0.0522], ["Si", 0.8333, 0.0017, 0.0502], ["Si", 0.666, 0.1667, 0.0504], ["Si", 0.832, 0.4988, 0.0524], ["Si", 0.0006, 0.8355, 0.0516], ["Si", 0.9998, 0.3332, 0.0513], ["C", 0.1667, 0.5, 0.0644], ["C", 0.3333, 0.8333, 0.0644], ["C", 0.1667, 1.0, 0.0644], ["C", 0.3333, 0.3333, 0.0644], ["C", 0.5, 0.6667, 0.0644], ["C", 0.5, 0.1667, 0.0644], ["C", 0.6667, 0.5, 0.0644], ["C", 0.8333, 0.8333, 0.0644], ["C", 0.6667, 1.0, 0.0644], ["C", 0.8333, 0.3333, 0.0644], ["C", 0.0, 0.6667, 0.0644], ["C", 0.0, 0.1667, 0.0644], ["Si", 0.1667, 0.5, 0.1032], ["Si", 0.3333, 0.8333, 0.1032], ["Si", 0.1667, 1.0, 0.1032], ["Si", 0.3333, 0.3333, 0.1032], ["Si", 0.5, 0.6667, 0.1032], ["Si", 0.5, 0.1667, 0.1032], ["Si", 0.6667, 0.5, 0.1032], ["Si", 0.8333, 0.8333, 0.1032], ["Si", 0.6667, 1.0, 0.1032], ["Si", 0.8333, 0.3333, 0.1032], ["Si", 0.0, 0.6667, 0.1032], ["Si", 0.0, 0.1667, 0.1032], ["C", 0.1667, 0.6667, 0.1161], ["C", 0.3333, 0.0, 0.1161], ["C", 0.1667, 0.1667, 0.1161], ["C", 0.3333, 0.5, 0.1161], ["C", 0.5, 0.8333, 0.1161], ["C", 0.5, 0.3333, 0.1161], ["C", 0.6667, 0.6667, 0.1161], ["C", 0.8333, 0.0, 0.1161], ["C", 0.6667, 0.1667, 0.1161], ["C", 0.8333, 0.5, 0.1161], ["C", 0.0, 0.8333, 0.1161], ["C", 0.0, 0.3333, 0.1161], ["Si", 0.1667, 0.6667, 0.1547], ["Si", 0.3333, 0.0, 0.1547], ["Si", 0.1667, 0.1667, 0.1547], ["Si", 0.3333, 0.5, 0.1547], ["Si", 0.5, 0.8333, 0.1547], ["Si", 0.5, 0.3333, 0.1547], ["Si", 0.6667, 0.6667, 0.1547], ["Si", 0.8333, 0.0, 0.1547], ["Si", 0.6667, 0.1667, 0.1547], ["Si", 0.8333, 0.5, 0.1547], ["Si", 0.0, 0.8333, 0.1547], ["Si", 0.0, 0.3333, 0.1547], ["C", 1.0, 0.5, 0.1675], ["C", 0.1667, 0.8333, 0.1675], ["C", 0.0, 0.0, 0.1675], ["C", 0.1667, 0.3333, 0.1675], ["C", 0.3333, 0.6667, 0.1675], ["C", 0.3333, 0.1667, 0.1675], ["C", 0.5, 0.5, 0.1675], ["C", 0.6667, 0.8333, 0.1675], ["C", 0.5, 1.0, 0.1675], ["C", 0.6667, 0.3333, 0.1675], ["C", 0.8333, 0.6667, 0.1675], ["C", 0.8333, 0.1667, 0.1675], ["Si", 1.0, 0.5, 0.2063], ["Si", 0.1667, 0.8333, 0.2063], ["Si", 0.0, 0.0, 0.2063], ["Si", 0.1667, 0.3333, 0.2063], ["Si", 0.3333, 0.6667, 0.2063], ["Si", 0.3333, 0.1667, 0.2063], ["Si", 0.5, 0.5, 0.2063], ["Si", 0.6667, 0.8333, 0.2063], ["Si", 0.5, 1.0, 0.2063], ["Si", 0.6667, 0.3333, 0.2063], ["Si", 0.8333, 0.6667, 0.2063], ["Si", 0.8333, 0.1667, 0.2063], ["C", 0.1667, 0.6667, 0.2192], ["C", 0.3333, 0.0, 0.2192], ["C", 0.1667, 0.1667, 0.2192], ["C", 0.3333, 0.5, 0.2192], ["C", 0.5, 0.8333, 0.2192], ["C", 0.5, 0.3333, 0.2192], ["C", 0.6667, 0.6667, 0.2192], ["C", 0.8333, 0.0, 0.2192], ["C", 0.6667, 0.1667, 0.2192], ["C", 0.8333, 0.5, 0.2192], ["C", 0.0, 0.8333, 0.2192], ["C", 0.0, 0.3333, 0.2192], ["H", 0.1667, 0.6667, 0.2411], ["H", 0.3333, 0.0, 0.2411], ["H", 0.1667, 0.1667, 0.2411], ["H", 0.3333, 0.5, 0.2411], ["H", 0.5, 0.8333, 0.2411], ["H", 0.5, 0.3333, 0.2411], ["H", 0.6667, 0.6667, 0.2411], ["H", 0.8333, 0.0, 0.2411], ["H", 0.6667, 0.1667, 0.2411], ["H", 0.8333, 0.5, 0.2411], ["H", 0.0, 0.8333, 0.2411], ["H", 0.0, 0.3333, 0.2411], ["O", 0.0147, 0.5192, 0.5968], ["Ca", 0.3578, 0.4799, 0.7794], ["O", 0.3341, 0.1361, 0.5912], ["B", 0.8326, 0.6173, 0.7029], ["O", 0.3178, 0.0732, 0.8114], ["O", 0.1382, 0.628, 0.6655], ["O", 0.7864, 0.8155, 0.6506], ["O", 0.1419, 0.3579, 0.6592], ["Ca", 0.2849, 0.7342, 0.9119], ["O", 0.3744, 0.0526, 0.6319], ["O", 0.8126, 0.8183, 0.7963], ["O", 0.022, 0.014, 0.7511], ["B", 0.0689, 0.6661, 0.9531], ["O", 0.4844, 0.3419, 0.9283], ["Ca", 0.5896, 0.9391, 0.6907], ["Ca", 0.5914, 0.5805, 0.668], ["O", 0.6348, 0.4669, 0.6342], ["Ca", 0.7524, 0.8082, 0.7388], ["O", 0.8837, 0.7512, 0.7136], ["O", 0.5733, 0.6904, 0.8143], ["O", 0.9145, 0.5333, 0.7844], ["O", 0.541, 0.7452, 0.6362], ["O", 0.2038, 0.8733, 0.596], ["O", 0.9738, 0.4135, 0.8183], ["O", 0.0755, 0.8003, 0.8398], ["Ca", 0.0623, 0.9151, 0.796], ["O", 0.4998, 0.2431, 0.7394], ["B", 0.6737, 0.7078, 0.7937], ["O", 0.0017, 0.5332, 0.9683], ["Ca", 0.3448, 0.3096, 0.7184], ["O", 0.0372, 0.0457, 0.834], ["B", 0.0851, 0.1668, 0.7473], ["O", 0.6409, 0.3539, 0.9653], ["O", 0.4456, 0.3261, 0.7969], ["O", 0.523, 0.4872, 0.594], ["O", 0.8159, 0.0102, 0.7115], ["O", 0.4699, 0.0014, 0.5928], ["B", 0.9834, 0.0199, 0.8944], ["B", 0.4847, 0.1258, 0.749], ["O", 0.5185, 0.1206, 0.8589], ["B", 0.9769, 0.6791, 0.8488], ["O", 0.1738, 0.3324, 0.5978], ["O", 0.8824, 0.2524, 0.6969], ["B", 0.518, 0.7455, 0.6082], ["Ca", 0.5432, 0.092, 0.8104], ["Ca", 0.487, 0.1326, 0.9361], ["O", 0.8174, 0.1666, 0.5963], ["Ca", 0.7275, 0.9945, 0.9374], ["O", 0.1461, 0.7978, 0.9663], ["B", 0.4311, 0.6612, 0.7165], ["Ca", 0.3877, 0.2936, 0.6244], ["O", 0.8499, 0.9769, 0.8943], ["B", 0.0485, 0.6766, 0.6728], ["O", 0.7138, 0.9953, 0.6467], ["B", 0.2065, 0.2779, 0.664], ["O", 0.9757, 0.3793, 0.8838], ["O", 0.555, 0.8983, 0.8197], ["Ca", 0.1069, 0.4734, 0.7027], ["B", 0.5211, 0.0739, 0.885], ["O", 0.3117, 0.6321, 0.9666], ["O", 0.3516, 0.523, 0.7276], ["Ca", 0.7589, 0.3085, 0.8589], ["O", 0.1879, 0.366, 0.9677], ["B", 0.9624, 0.283, 0.8265], ["Ca", 0.7784, 0.9344, 0.8346], ["B", 0.6922, 0.8605, 0.6434], ["O", 0.6688, 0.8216, 0.9656], ["B", 0.4947, 0.7666, 0.8076], ["O", 0.0974, 0.2948, 0.8273], ["O", 0.6234, 0.6219, 0.7709], ["Ca", 0.2075, 0.2034, 0.9382], ["B", 0.9029, 0.1576, 0.7112], ["O", 0.2811, 0.2428, 0.8353], ["B", 0.3421, 0.0127, 0.6042], ["O", 0.1993, 0.6162, 0.8722], ["O", 0.0362, 0.2213, 0.7265], ["O", 0.3795, 0.6786, 0.5967], ["O", 0.0625, 0.8066, 0.6647], ["Ca", 0.6572, 0.4278, 0.7719], ["B", 0.5406, 0.3947, 0.9525], ["O", 0.7915, 0.6228, 0.5954], ["O", 0.5072, 0.485, 0.9676], ["Ca", 0.9675, 0.9411, 0.6845], ["O", 0.8432, 0.1969, 0.9636], ["B", 0.8672, 0.4259, 0.8043], ["O", 0.6896, 0.513, 0.7028], ["O", 0.0577, 0.6485, 0.9262], ["O", 0.4879, 0.0249, 0.7618], ["O", 0.119, 0.0688, 0.8962], ["O", 0.1873, 0.0436, 0.715], ["Ca", 0.7103, 0.3117, 0.7022], ["B", 0.1316, 0.1888, 0.8325], ["Ca", 0.9787, 0.1524, 0.6239], ["O", 0.3526, 0.3427, 0.6722], ["O", 0.5143, 0.9905, 0.9647], ["O", 0.2039, 0.2567, 0.7611], ["O", 0.6424, 0.8208, 0.5935], ["B", 0.0886, 0.4965, 0.8766], ["O", 0.875, 0.5622, 0.8577], ["B", 0.3533, 0.2167, 0.8126], ["O", 0.3323, 0.1529, 0.9671], ["Ca", 0.9763, 0.8004, 0.6204], ["Ca", 0.2747, 0.7646, 0.7551], ["O", 0.725, 0.3375, 0.8099], ["Ca", 0.174, 0.5304, 0.6262], ["Ca", 0.3018, 0.0146, 0.6744], ["O", 0.2045, 0.4864, 0.927], ["O", 0.9297, 0.5804, 0.6899], ["O", 0.3751, 0.7531, 0.7157], ["O", 0.5309, 0.1054, 0.6863], ["B", 0.1283, 0.9773, 0.7393], ["O", 0.3851, 0.7046, 0.7896], ["O", 0.1581, 0.8939, 0.7554], ["Ca", 0.6338, 0.1445, 0.6249], ["O", 0.6461, 0.1387, 0.9011], ["O", 0.3899, 0.973, 0.8973], ["B", 0.6585, 0.485, 0.6061], ["O", 0.8115, 0.3907, 0.7451], ["Ca", 0.9452, 0.3865, 0.9305], ["B", 0.2401, 0.4983, 0.9533], ["Ca", 0.2557, 0.0252, 0.858], ["O", 0.0126, 0.0331, 0.9637], ["O", 0.8357, 0.1688, 0.8341], ["O", 0.9899, 0.9891, 0.5966], ["O", 0.569, 0.7134, 0.7057], ["O", 0.0724, 0.5497, 0.7464], ["O", 0.1372, 0.1311, 0.6577], ["B", 0.9382, 0.489, 0.7564], ["O", 0.6571, 0.3509, 0.5946]]}, "definitions": "The barrier for holes is the channel's valence edge less the insulator's, and that for electrons is the insulator's conduction edge less the channel's. By our own rule, the glass's valence edge passes over one filled level for every 20 anions, which in oxides usually puts it 0.2 to 0.7 eV under the highest, and with nitrogen can put it further. Its conduction edge passes over up to as many empty levels that are spread over fewer than ten atoms.", "run_times": ["r²SCAN and HSE06 on the channel's crystal (8 atoms): 8 s on 16 vCPUs (Intel Xeon).", "melt, quench and vibrations of the glass with PET-MAD, 6 runs (126 atoms): 2,785 to 2,914 s each on 4 vCPUs (AMD EPYC).", "r²SCAN relaxation of the glass in the DFT code, 6 runs (126 atoms): 351 to 1,269 s each on 16 vCPUs (AMD EPYC).", "levels of the glass in the DFT code, once with HSE06 and twice with dielectric-dependent PBE0, 6 runs (126 atoms): 346 to 601 s each on 16 vCPUs (AMD EPYC, Intel Xeon).", "melt and quench of the insulator on the channel with PET-MAD, 10 runs (297 atoms): 1,559 to 2,600 s each on 16 vCPUs (AMD EPYC).", "r²SCAN relaxation of the stack in the DFT code, 10 runs (393 atoms): 287 to 951 s each on 16 vCPUs (AMD EPYC, Intel Xeon)."]}